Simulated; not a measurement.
{"material": "a (110) superlattice of rutile TiO₂ and HfO₂, with 3 and 1 planes of cations in turn, stress-free", "wanted": "its permittivity, soft modes and gap, as a capacitor's dielectric", "series": ["a (110) superlattice of rutile TiO₂ and another oxide, with 3 and 1 planes of cations in turn, stress-free: that oxide changes", "a (110) superlattice of rutile TiO₂ and HfO₂, stress-free: the number of planes of each changes", "a (hkl) superlattice of rutile TiO₂ and HfO₂, with 3 and 1 planes of cations in turn, stress-free: the layers' plane changes"], "method": "Plane-wave PAW DFT in VASP 6.6.1 (a patched build, r10), at 0 K and without spin, in a neutral periodic cell, Ti₁₂Hf₄O₃₂. It has a cutoff of 600 eV, mostly the GW potentials, a correction for Pulay stress, and 6 k-points, moved a quarter of a step off Γ. The learned potential PET-MAD searched for distortions from 34 shaken starts, and PBEsol relaxed its lowest 3 minima and went on from the lowest. Each functional relaxed the atoms and the lattice itself, and went on downhill wherever a vibration at Γ was unstable, alone or with a strain, whose stiffness was taken from the learned potential. So only distortions with this cell's period were tried. Force constants are by central differences: along all 141 directions in PBEsol, and along the soft and polar ones (23 in r²SCAN+rVV10 and 24 in the LDA) in the others, with PBEsol's between the rest. Optical permittivities and Born charges are by perturbation theory, which VASP doesn't have for meta-GGAs. So each permittivity that is labelled r²SCAN+rVV10 has that functional's structure and forces, but PBEsol's optical part and Born charges on that structure. For fields of 1 MV/cm, the atoms are relaxed at fixed strain under the field's forces on their zero-field Born charges, with the symmetry that the field leaves. Gaps are on a finer mesh through Γ. A hybrid's is for the r²SCAN+rVV10 structure, as PBEsol's gap there plus the hybrid's change from it on a coarse mesh. The dielectric-dependent hybrid is PBE0 with its share of exact exchange set to 1 over PBEsol's mean optical permittivity there.", "definitions": "Permittivities are relative and at fixed strain, for one domain with classical ions at 0 K, and have no part from moving walls, hopping defects or carriers. a, b and c are the conventional axes of the ideal rutile structure, as this cell deforms them. Where it shears them, values along a, b and c are along the three perpendicular directions that lie nearest to them. A mean is a third of the trace. A numerical range is for every force constant being 0.1 eV/Å² stiffer or softer, and a permittivity is given as over a value where a direction that carries a dipole is too flat to resolve. The permittivity between two fields is the change in electric displacement over the change in field, each applied to the relaxed cell. An axis's soft mode is the lowest transverse vibration that gives at least a tenth of the ions' permittivity along it, or else the one that gives most. Where several give about a tenth, a slight change in the forces can change which that is. A negative frequency is an imaginary one. A polar distortion is one that allows a polarisation which the ions on their ideal sites wouldn't, and may be only a dopant's off-centring. Shifts are from the nearest ideal sites, less the anions' mean shift. Their polarisation has no part from the electrons, and includes that of the atoms that move around a dopant or vacancy, which isn't ferroelectricity. Space groups hold within 0.012 Å, and coordinations are Hoppe's effective ones. A cell's framework is the bonds of the cations on Ti's sites, up to 1.3 times each one's mean length. The cell counts as its phase while it keeps most of the ideal framework's bonds, gains few others, and keeps roughly its shape, so it may be tilted, distorted, or rebuilt around a dopant.", "known_errors": ["Against measurements, where the first method is judged by marks that were set beforehand. In these checks alone, a cell with any polar distortion counts as having a 1/ε of 0, since none of the measured crystals is ferroelectric.", "1/ε of rutile, anatase, SnO₂ and GeO₂ at room temperature, in r²SCAN+rVV10, PBEsol and the LDA: 7 values are off by a mean 27%, 31% and 21%, or with signs −23%, −31% and −19% (mark 20%). That misses.", "1/ε of rutile, titanates and BaZrO₃ under 50 K, in r²SCAN+rVV10, PBEsol and the LDA: 6 values are off by a mean 32%, 49% and 31%, or with signs −27%, −49% and −2.7% (mark 20%). That misses.", "1/ε between undoped oxides or their axes, in r²SCAN+rVV10, PBEsol and the LDA: 20 changes are off by 23%, 24% and 26% of their mean size (mark 50%); the sign is right in 20, 20 and 20 of 20 (mark 80%). That passes. Scored again afterwards, with each polar cell's own permittivity: 20 changes are off by 24%, 26% and 26% of their mean size; the sign is right in 20, 19 and 20 of 20.", "SrTiO₃'s permittivity between ±1 MV/cm at room temperature, from a fit that is probably extrapolated, and which of two directions in rutile a field lowers more, in r²SCAN+rVV10, PBEsol and the LDA: 1 value is off by 39%, 54% and 17%, or with signs 39%, 54% and 17% (mark 30%); the sign is right in 1, 1 and 1 of 1 (mark 100%). That misses.", "Undoped oxides' soft modes at room temperature, in r²SCAN+rVV10, PBEsol and the LDA: 11 values are off by a mean 17%, 27% and 15%, or with signs −14%, −27% and −9% (mark 15%). That misses.", "Undoped oxides' lattice constants at room temperature, in r²SCAN+rVV10, PBEsol and the LDA: 12 values are off by a mean 0.2%, 0.3% and 1.2%, or with signs −0.2%, −0.3% and −1.2% (mark 0.5%). That passes.", "Undoped oxides' optical permittivity, which for the first method is PBEsol's on its structure, in r²SCAN+rVV10, PBEsol and the LDA: 7 values are off by a mean 15%, 16% and 15%, or with signs 15%, 16% and 15% (mark 10%). That misses.", "Undoped oxides' gaps, mostly optical ones, in HSE06, the dielectric-dependent hybrid, r²SCAN+rVV10, PBEsol and the LDA: 18 values are off by a mean 8%, 6%, 29%, 42% and 40%, or with signs −2.6%, 3.0%, −29%, −42% and −40% (mark 10%); 11 changes are off by 38%, 20%, 38%, 48% and 43% of their mean size (mark 50%); the sign is right in 10, 11, 10, 9 and 10 of 11 (mark 80%). That passes.", "No superlattice has a check against measurements.", "Undoped rutile TiO₂ is much too soft here. Its permittivity in r²SCAN+rVV10 is about 270 along a and 440 along c, against a measured 90 and 167 at room temperature, and 115 and 251 at 4 K (Samara and Peercy). So it probably turns polar too readily with strain or dopants. In PBEsol even the stress-free crystal distorts, by its vibration at (½, ½, ¼), which the real one doesn't.", "A ferroelectric cell's permittivity is that of one frozen domain. So a dopant or strain that makes it more polar can lower it here, and yet raise it at room temperature, by bringing the Curie point nearer. No such permittivity has a check against measurements.", "A finer k-mesh moved a soft mode's force constant by up to 0.1 eV/Å² in rutile, anatase and SrTiO₃, which is about 3% of a permittivity of 100, and 30% of one of 1,000. Equivalent axes can differ by as much. Four cases were repeated whole on finer meshes, which moved their gaps by under 1%.", "In the first 63 repeats in Quantum ESPRESSO, with other potentials, PBEsol's 1/ε differed by a median 3%. Soft crystals differed more: KTaO₃'s permittivity was about 330 here and 2,500 there, and BaO's 109 and 75.", "The learned potential slightly favours polar forms. Of the first 135 cells that were searched again from another seed, two ended lower, by 1 and 4 meV per formula unit. "], "doubts": ["Some of these results are doubtful; see the notes after them."], "static_permittivity_normal_to_the_layers": {"r²SCAN+rVV10": 82.7, "PBEsol": 91.5, "LDA": 98.6}, "static_permittivity_along_a_b_c": {"r²SCAN+rVV10": [58.2, 58.2, 238], "PBEsol": [61.6, 61.6, 192], "LDA": [71.9, 71.9, 295]}, "mean_static_permittivity": {"r²SCAN+rVV10": 118, "PBEsol": 105, "LDA": 146}, "principal_static_permittivities": {"r²SCAN+rVV10": [27.9, 82.7, 244], "PBEsol": [25.9, 91.5, 198], "LDA": [33.0, 98.6, 308]}, "optical_permittivity_along_a_b_c": {"PBEsol on the r²SCAN+rVV10 structure": [6.07, 6.07, 7.38], "PBEsol": [5.96, 5.96, 7.28], "LDA": [6.18, 6.18, 7.46]}, "normal to the layers": {"static_permittivity's_numerical_range": {"r²SCAN+rVV10": [79.9, 85.7], "PBEsol": [88.0, 95.5], "LDA": [93.7, 104]}, "permittivity_between_fields_of_±1_MV_per_cm": {"r²SCAN+rVV10": 80.3, "PBEsol": 89.2, "LDA": 93.8}, "polarisation_gained_in_each_field_uC_per_cm2": {"r²SCAN+rVV10": [7.02, 7.02], "PBEsol": [7.81, 7.81], "LDA": [8.22, 8.22]}, "energy_stored_in_each_field_J_per_cm3": {"r²SCAN+rVV10": [3.44, 3.44], "PBEsol": [3.85, 3.85], "LDA": [4.0, 4.0]}}, "soft_mode_along_a_b_c_per_cm": {"r²SCAN+rVV10": [151, 151, 56], "PBEsol": [141, 141, 66], "LDA": [128, 128, 46]}, "its_share_of_the_ions'_permittivity": {"r²SCAN+rVV10": [0.63, 0.63, 0.16], "PBEsol": [0.65, 0.65, 0.33], "LDA": [0.58, 0.58, 0.26]}, "the_cell's_lowest_and_highest_optical_vibration_per_cm": {"PBEsol": [43, 879]}, "gap_eV": {"r²SCAN+rVV10": 2.47, "PBEsol": 2.14, "LDA": 2.04, "HSE06": 3.71, "dielectric-dependent hybrid": 3.54}, "dielectric-dependent_hybrid's_share_of_exact_exchange": 0.154, "space_group": {"r²SCAN+rVV10": "Pm, with a polar distortion", "PBEsol": "Pm, with a polar distortion", "LDA": "Pm, with a polar distortion"}, "a_b_c_A": {"r²SCAN+rVV10": [4.668, 4.668, 3.035], "PBEsol": [4.681, 4.681, 3.027], "LDA": [4.633, 4.633, 3.005]}, "angles_deg": {"r²SCAN+rVV10": [89.8, 90.2, 91.2], "PBEsol": [89.7, 90.3, 91.5], "LDA": [89.8, 90.2, 91.1]}, "volume_per_formula_unit_A3": {"r²SCAN+rVV10": 33.05, "PBEsol": 33.16, "LDA": 32.25}, "mean_polar_shift_of_Ti_along_a_b_c_A": {"r²SCAN+rVV10": [-0.035, 0.035, 0.016], "PBEsol": [-0.038, 0.038, 0.019], "LDA": [-0.031, 0.031, 0.018]}, "polarisation_of_the_ions'_shifts_by_formal_charges_uC_per_cm2": {"r²SCAN+rVV10": 7.4, "PBEsol": 8.2, "LDA": 7.0}, "what_explains_them_in_r²SCAN+rVV10": {"by_element": {"Ti": {"mean_bond_A": 1.954, "shortest_bond_A": 1.835, "coordination": 5.5, "largest_shift_A": 0.2, "mean_PBEsol_born_charge_along_a_b_c_e": [5.4, 5.4, 7.2]}, "Hf": {"mean_bond_A": 2.038, "shortest_bond_A": 2.01, "coordination": 6.0, "largest_shift_A": 0.01, "mean_PBEsol_born_charge_along_a_b_c_e": [6.17, 6.17, 6.15]}, "O": {"largest_shift_A": 0.11, "mean_PBEsol_born_charge_along_a_b_c_e": [-2.8, -2.8, -3.47]}}, "framework's_bonds": {"ideal": 96, "lost": 0, "new": 0}, "valence_edge": {"over_the_mean_potential_at_the_oxygen_cores_eV": 122.68, "elements'_shares": {"O": 0.99}}, "conduction_edge": {"over_the_mean_potential_at_the_oxygen_cores_eV": 125.15, "elements'_shares": {"Ti": 0.95}}}, "changes": {"from": "rutile TiO₂, stress-free", "1000 over the mean static permittivity": {"r²SCAN+rVV10": 5.4, "PBEsol": 7.4, "LDA": 2.7, "methods_agree_on_the_sign": "yes"}, "the gap, in eV": {"r²SCAN+rVV10": 0.26, "PBEsol": 0.27, "LDA": 0.2, "HSE06": 0.31, "dielectric-dependent hybrid": 0.54, "methods_agree_on_the_sign": "yes"}}, "r²SCAN+rVV10_structure": {"cell_A": [[-0.009, 0.009, 6.07], [4.717, -4.717, -0.014], [9.235, 9.235, 0.0]], "fractional_positions": {"Ti": "0.2487 0.4733 0.0057; 0.7487 0.4733 0.0057; 0.0107 0.9823 0.0055; 0.2503 0.0323 0.2500; 0.5107 0.9823 0.0055; 0.7503 0.0323 0.2500; 0.9926 0.5232 0.2500; 0.2487 0.4733 0.4943; 0.4926 0.5232 0.2500; 0.7487 0.4733 0.4943; 0.0107 0.9823 0.4945; 0.5107 0.9823 0.4945", "Hf": "0.2503 0.0023 0.7500; 0.7503 0.0023 0.7500; 0.9991 0.5023 0.7500; 0.4991 0.5023 0.7500", "O": "0.9989 0.4995 0.1010; 0.2469 0.1969 0.0052; 0.2511 0.8104 0.0057; 0.4989 0.4995 0.1010; 0.7469 0.1969 0.0052; 0.7511 0.8104 0.0057; 0.0000 0.0048 0.1547; 0.0000 0.0048 0.3453; 0.2509 0.3074 0.2500; 0.5000 0.0048 0.1547; 0.5000 0.0048 0.3453; 0.7509 0.3074 0.2500; 0.2484 0.6937 0.2500; 0.7484 0.6937 0.2500; 0.9989 0.4995 0.3990; 0.9988 0.4986 0.5896; 0.2469 0.1969 0.4948; 0.2511 0.8104 0.4943; 0.4989 0.4995 0.3990; 0.4988 0.4986 0.5896; 0.7469 0.1969 0.4948; 0.7511 0.8104 0.4943; 0.0000 0.0015 0.6439; 0.0000 0.0015 0.8561; 0.2483 0.3040 0.7500; 0.5000 0.0015 0.6439; 0.5000 0.0015 0.8561; 0.7483 0.3040 0.7500; 0.2499 0.7002 0.7500; 0.7499 0.7002 0.7500; 0.9988 0.4986 0.9104; 0.4988 0.4986 0.9104"}}, "notes_on_the_results": {"doubts": ["In r²SCAN+rVV10, PBEsol and the LDA the cell is polar, so its permittivity may be a frozen ferroelectric's, and far from that at room temperature.", "In the LDA a vibration is so flat that the space group, and the directions of any tilts or polarisation, aren't settled."]}, "run_times": ["a search with the learned potential PET-MAD (48 atoms): 328 s on 16 vCPUs (AMD EPYC).", "PBEsol relaxation in VASP, 4 runs (48 atoms): 474 to 1,043 s each on 32 vCPUs (AMD EPYC).", "PBEsol forces on displaced atoms in VASP, 6 runs (48 atoms): 1,428 to 3,040 s each on 32 vCPUs (AMD EPYC, Intel Xeon).", "r²SCAN+rVV10 relaxation in VASP, 2 runs (48 atoms): 1,235 to 1,770 s each on 32 vCPUs (AMD EPYC).", "PBEsol permittivity and Born charges by perturbation theory in VASP, 2 runs (48 atoms): 2,426 to 3,004 s each on 32 vCPUs (AMD EPYC).", "r²SCAN+rVV10 forces on displaced atoms in VASP, 5 runs (48 atoms): 791 to 1,549 s each on 32 vCPUs (AMD EPYC, Intel Xeon).", "r²SCAN+rVV10 relaxation under constant forces in VASP (48 atoms): 1,108 s on 32 vCPUs (AMD EPYC).", "r²SCAN+rVV10 levels on a fine mesh in VASP (48 atoms): 1,074 s on 32 vCPUs (AMD EPYC).", "PBEsol relaxation under constant forces in VASP (48 atoms): 331 s on 32 vCPUs (Intel Xeon).", "PBEsol levels on a fine mesh in VASP, 2 runs (48 atoms): 394 to 592 s each on 32 vCPUs (AMD EPYC).", "LDA relaxation in VASP (48 atoms): 1,192 s on 32 vCPUs (AMD EPYC).", "LDA forces on displaced atoms in VASP, 3 runs (48 atoms): 752 to 1,732 s each on 32 vCPUs (AMD EPYC).", "LDA permittivity and Born charges by perturbation theory in VASP (48 atoms): 2,896 s on 32 vCPUs (AMD EPYC).", "LDA relaxation under constant forces in VASP (48 atoms): 409 s on 32 vCPUs (AMD EPYC).", "LDA levels on a fine mesh in VASP (48 atoms): 422 s on 32 vCPUs (Intel Xeon).", "HSE06 single point in VASP (48 atoms): 2,515 s on 32 vCPUs (AMD EPYC).", "dielectric-dependent hybrid single point in VASP (48 atoms): 2,480 s on 32 vCPUs (AMD EPYC)."]}